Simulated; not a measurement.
{"formula": "Tl2BaTa2O7", "space_group": "I4/mmm", "property": "band gap", "method": {"name": "HSE06, without phonons or spin–orbit coupling, but for the values that name the coupling", "program": "dft", "known_error": "In our tests on 25 oxides of early transition metals to which it gave 2 to 4 eV, HSE06 missed the measured gap, mostly an edge of absorption, by 0.4 eV on average, and was usually too wide."}, "notes": ["HSE06's band edges were sought on its k-mesh, at points where the ground state's bands lie at or near their edges, and where its own levels pointed to a narrower gap. So a place that symmetry doesn't fix is usually taken from those bands, and is only rough.", "The change that spin–orbit coupling makes to the gap is from HSE06 made self-consistent with it.", "Coordinates of k are in the reciprocal axes of the conventional cell."], "values": {"band_gap_eV": 3.0, "gap_type": "indirect", "valence_top_at": "near k = (0.47, 0, 0.17)", "conduction_bottom_at": "Γ", "least_direct_gap_eV": 3.6, "least_direct_gap_at": "zone-boundary point k = (0, 0, 1)", "band_gap_with_spin_orbit_eV": 2.98, "least_direct_gap_with_spin_orbit_eV": 3.57}, "structure": {"cell": {"a": 4.001, "c": 23.264}, "sites": [["Tl", "4e", 0, 0, 0.1951], ["Ba", "2a", 0, 0, 0], ["Ta", "4e", 0, 0, 0.4066], ["O", "2b", 0, 0, 0.5], ["O", "4e", 0, 0, 0.327], ["O", "8g", 0, 0.5, 0.0861]], "relaxed_in": "r²SCAN", "starting_structure": "a calculated one, made by putting other elements into a structure from the Materials Project or the Crystallography Open Database and relaxing it with the learned potential PET-OMat"}, "ground_state": {"method": "r²SCAN", "program": "dft", "energy_above_hull_meV_per_atom": 0, "band_gap_eV": 2.28, "band_gap_with_spin_orbit_eV": 2.26, "magnetic_order": "none"}, "run_times": {"this_property": ["HSE06 single point with band energies, 2 runs (12 atoms): 10 s (25 k-points, bands at 2 k-points) and 17 s (49 k-points, bands at 5 k-points) on 16 vCPUs (AMD EPYC).", "HSE06+SOC single point with band energies (12 atoms, 25 k-points, bands at 2 k-points): 51 s on 16 vCPUs (AMD EPYC).", "Together these used 21 vCPU-minutes."]}}